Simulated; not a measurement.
{"formula": "WO(P2O7)", "space_group": "C2/m", "property": "effective masses", "method": {"name": "r²SCAN+rVV10 without spin–orbit coupling or phonons, as the bare bands' conductivity masses, averaged over each edge's carriers at 300 K", "program": "The DFT code and BoltzTraP2 26.3.1"}, "notes": ["The layers lie in the bc plane.", "A carrier's mass is the harmonic mean over directions.", "The distance to the next band is the least at one k-point, among the states within 0.1 eV of the edge.", "Values are capped at 50 mₑ. A heavier mass is only rough, and the interpolation's noise can make it far too light.", "Coordinates of k are in the reciprocal axes of the conventional cell.", "The remaining notes are on the crystal's structure and ground state.", "The gap in r²SCAN+rVV10 is typically 20 to 30% too narrow, by our tests."], "caution": "Some of these results are doubtful; see the notes after them.", "values": {"electron_mass_mₑ": 1.3, "electron_masses_by_direction_mₑ": {"along b": 0.46, "at 15° from c": 6.7, "at 15° from the normal to the bc plane": 28}, "electron_mass_within_layers_mₑ": 0.86, "electron_density_of_states_mass_mₑ": 3.1, "effective_density_of_conduction_states_at_300_K_per_cm3": 1.4e+20, "conduction_bottom_at": "zone-boundary point k = (1, 0, 0)", "distance_to_the_next_conduction_band_eV": 0.01, "hole_mass_mₑ": 8.0, "hole_masses_by_direction_mₑ": {"along b": 2.7, "at 18° from a": "over 50", "at 18° from the normal to the ab plane": "over 50"}, "hole_mass_within_layers_mₑ": 5.4, "hole_density_of_states_mass_mₑ": 13, "effective_density_of_valence_states_at_300_K_per_cm3": 1.2e+21, "valence_top_at": "zone-boundary point k = (0, 0, 0.5)", "distance_to_the_next_valence_band_eV": 0.26}, "structure": {"cell": {"a": 15.391, "b": 5.148, "c": 6.901, "beta": 102.55}, "sites": [["W", "4i", 0.0996, 0, 0.2943], ["P", "4i", 0.3365, 0, 0.9531], ["P", "4i", 0.3406, 0, 0.3866], ["O", "4i", 0.0126, 0, 0.7554], ["O", "4i", 0.2424, 0, 0.3611], ["O", "4i", 0.2399, 0, 0.8814], ["O", "4i", 0.3733, 0, 0.1872], ["O", "8j", 0.112, 0.2648, 0.1088], ["O", "8j", 0.1141, 0.2621, 0.5012]], "relaxed_in": "r²SCAN+rVV10", "starting_structure": "a calculated one from the Materials Project"}, "ground_state": {"method": "r²SCAN+rVV10", "program": "dft", "energy_above_hull_meV_per_atom": 0, "magnetic_order": "none"}, "notes_on_the_results": {"notes": ["The valence band comes within 0.02 eV of its top at the zone-boundary point k = (1, 0, 0) too.", "Holes, whose edge lies at the zone-boundary point k = (0, 0, 0.5): 2.72 mₑ along b, 160 at 18° from a and 520 at 18° from the normal to the ab plane, with a harmonic mean of 7.97. Within the layers the mass runs from 2.72 mₑ along b to 330 along c, with a harmonic mean of 5.39, or 5.15 with the heavier counted as 50. Their band comes within 0.02 eV of that edge at the zone-boundary point k = (1, 0, 0), where the gap counts as direct. Their density-of-states mass, with all bands and valleys, is 12.9 mₑ. At the edge's own wavevector, the next band lies 0.45 eV lower. Among the states within 0.1 eV of the edge, that vertical distance falls to about 0.26 eV."], "on_the_method": {"known_error": "We have no test on bands as narrow as its holes', whose masses depend strongly on the functional, and whose real carriers often hop as small polarons, while in our tests the electrons' masses of 12 semiconductors were 8% off HSE06's."}}, "run_times": {"this_property": ["r²SCAN+rVV10 single point with band energies, 5 runs (22 atoms, 48 k-points): from 12 s (bands at 57 k-points) to 30 s (bands at 203 k-points) on 16 vCPUs, summing to 89 s.", "BoltzTraP2, band interpolation and Boltzmann transport (22 atoms, 5 bands, 486 irreducible k-points): 5 s on 4 vCPUs (AMD EPYC).", "Together these used 24 vCPU-minutes."]}}